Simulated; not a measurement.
{"formula": "La3Rh2Ge4", "space_group": "C2/m", "property": "electric field gradients and quadrupole couplings", "method": {"name": "r²SCAN", "program": "dft", "known_error": "In our tests on 74 crystals, 83 quadrupole couplings of various elements lay typically 10% from the measured ones, and within 25% four times in five, though small ones can be far off."}, "notes": ["The gradients are for atoms at rest. Vzz is the tensor's principal value of largest size. A coupling is the size of eQVzz/h, for the isotope's tabulated quadrupole moment Q (Stone, IAEA, INDC(NDS)-0833, 2021). A site's number counts its element's sites in the structure's order."], "caution": "Some of these results are doubtful; see the notes after them.", "values": {"sites": {"La1": {"Vzz_1e21_V_per_m2": -1.3, "asymmetry": 0.25, "Vzz_axis": "along b", "isotope": "139La", "quadrupole_coupling_size_MHz": 6.46, "highest_NQR_line_MHz": 1.38}, "La2": {"Vzz_1e21_V_per_m2": 14.5, "asymmetry": 0.47, "Vzz_axis": "towards a neighbouring La", "isotope": "139La", "quadrupole_coupling_size_MHz": 72.2, "highest_NQR_line_MHz": 15.1}, "Rh": {"Vzz_1e21_V_per_m2": 5.18, "asymmetry": 0.67}, "Ge1": {"Vzz_1e21_V_per_m2": 9.12, "asymmetry": 0.44, "isotope": "73Ge", "quadrupole_coupling_size_MHz": 43.2, "highest_NQR_line_MHz": 7.09}, "Ge2": {"Vzz_1e21_V_per_m2": -14.2, "asymmetry": 0.39, "isotope": "73Ge", "quadrupole_coupling_size_MHz": 67.5, "highest_NQR_line_MHz": 11.1}}}, "structure": {"cell": {"a": 11.634, "b": 4.315, "c": 8.501, "beta": 109.71}, "sites": [["La", "2a", 0, 0, 0], ["La", "4i", 0.3869, 0, 0.313], ["Rh", "4i", 0.3012, 0, 0.6352], ["Ge", "4i", 0.108, 0, 0.3927], ["Ge", "4i", 0.2861, 0, 0.9245]], "relaxed_in": "r²SCAN", "starting_structure": "a calculated one, made by putting other elements into a structure from the Materials Project or the Crystallography Open Database and relaxing it with the learned potential PET-OMat"}, "ground_state": {"method": "r²SCAN", "program": "dft", "energy_above_hull_meV_per_atom": 31, "magnetic_order": "none"}, "notes_on_the_results": {"notes": ["At Rh, Ge1 and Ge2, a coarser mesh of k-points may change the gradient by up to a quarter, or by 0.04 × 10²¹ V/m² where it is small."]}, "run_times": {"this_property": ["r²SCAN single point with electric field gradients, 2 runs (9 atoms): 24 s (972 k-points) and 39 s (2,160 k-points) on 16 vCPUs (AMD EPYC)."]}}